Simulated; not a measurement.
{"series": "On HfF₄(100), one Hf atom takes one Me₂amd after another", "what_changes": "their number", "about": "These values are gathered from the members' own records, and the series may have further members that aren't given here. A pair of members is compared in the methods that have both. The methods disagree on it if two put it in opposite orders, each by more than any stated margin, and it's otherwise too close to tell if one is within that margin. Signs are counted likewise. A percentage is null where the mean size is within the margin. Agreement between methods doesn't show that they're right.", "quantities": [{"quantity": "the energy to take up the last ligand from its acid, in eV", "methods_and_checks": ["A model of a step in thermal atomic layer etching. Materials and reagents are varied systematically, so this pair needn't be a known or workable etch. Each value is the energy of its equation's right side less the left, so a large positive one is a very unfavourable step. What isn't in square brackets is a gas. Each gas is the one written molecule, though some would condense or form dimers, as those of Al and Ga do strongly. Plane-wave PAW DFT, with no zero-point terms. Learned potentials proposed the structures, r²SCAN+rVV10 converged them, and any other method is a single point on those. RPBE has no dispersion term, so can put a state that dispersion binds, as it does a large adsorbed molecule, far too high. This sort missed our check against the temperatures at which chlorosilanes and TiCl₄ begin to etch fluoride powders, which tests only an order. Over 17 cases, the energy of an atom's whole removal from one flat face in r²SCAN+rVV10 put 28 of 38 like pairs (74%) in the measured order, where the mark was 75% and chance gives 50%. Those cases rest on seven slabs, and no other ligand or sort of surface was tested. With two or more ligands on the atom, one search alone can miss a far lower form. "], "members": [{"member": "1", "note": "[surface] + H(Me₂amd) → [Hf with 1 Me₂amd] + HF. Me₂amd is N,N'-dimethylacetamidinate.", "r²SCAN+rVV10": -0.48, "HSE06-D3(BJ)": -0.52, "rev-vdW-DF2": -0.31, "RPBE": 0.61, "ωB97M-V": -0.57}, {"member": "2", "note": "[Hf with 1 Me₂amd] + H(Me₂amd) → [Hf with 2 Me₂amd] + HF. Me₂amd is N,N'-dimethylacetamidinate. By a learned potential, the surface with 2 Me₂amd on its Hf atom and 2 F fewer is metastable by about 0.4 eV.", "r²SCAN+rVV10": 0.04, "HSE06-D3(BJ)": 0.17, "rev-vdW-DF2": 0.37, "ωB97M-V": 0.02}, {"member": "3", "note": "[Hf with 2 Me₂amd] + H(Me₂amd) → [Hf with 3 Me₂amd] + HF. Me₂amd is N,N'-dimethylacetamidinate. By a learned potential, the surface with 3 Me₂amd on its Hf atom and 3 F fewer is metastable by about 0.7 eV.", "r²SCAN+rVV10": 1.0, "HSE06-D3(BJ)": 1.05, "ωB97M-V": 0.83}]}, {"quantity": "the energy for the atom to leave with its ligands, in eV", "methods_and_checks": ["A model of a step in thermal atomic layer etching. Materials and reagents are varied systematically, so this pair needn't be a known or workable etch. Each value is the energy of its equation's right side less the left, so a large positive one is a very unfavourable step. What isn't in square brackets is a gas. Each gas is the one written molecule, though some would condense or form dimers, as those of Al and Ga do strongly. Plane-wave PAW DFT, with no zero-point terms. Learned potentials proposed the structures, r²SCAN+rVV10 converged them, and any other method is a single point on those. RPBE has no dispersion term, so can put a state that dispersion binds, as it does a large adsorbed molecule, far too high. This sort missed our check against the temperatures at which chlorosilanes and TiCl₄ begin to etch fluoride powders, which tests only an order. Over 17 cases, the energy of an atom's whole removal from one flat face in r²SCAN+rVV10 put 28 of 38 like pairs (74%) in the measured order, where the mark was 75% and chance gives 50%. Those cases rest on seven slabs, and no other ligand or sort of surface was tested. With two or more ligands on the atom, one search alone can miss a far lower form. "], "members": [{"member": "1", "note": "[Hf with 1 Me₂amd] → [vacancy] + HfF₃(Me₂amd).", "r²SCAN+rVV10": 4.33, "HSE06-D3(BJ)": 3.88, "rev-vdW-DF2": 3.24, "RPBE": 0.65, "ωB97M-V": 4.4}, {"member": "2", "note": "[Hf with 2 Me₂amd] → [vacancy] + HfF₂(Me₂amd)₂. By a learned potential, the surface with 2 Me₂amd on its Hf atom and 2 F fewer is metastable by about 0.4 eV.", "r²SCAN+rVV10": 4.74, "HSE06-D3(BJ)": 4.1, "rev-vdW-DF2": 3.35, "RPBE": -0.7, "ωB97M-V": 4.76}, {"member": "3", "note": "[Hf with 3 Me₂amd] → [vacancy] + HfF(Me₂amd)₃. By a learned potential, the surface with 3 Me₂amd on its Hf atom and 3 F fewer is metastable by about 0.7 eV.", "r²SCAN+rVV10": 4.34, "HSE06-D3(BJ)": 3.65, "ωB97M-V": 4.49}]}, {"quantity": "the energy of the whole removal from this site, in eV", "methods_and_checks": ["A model of a step in thermal atomic layer etching. Materials and reagents are varied systematically, so this pair needn't be a known or workable etch. Each value is the energy of its equation's right side less the left, so a large positive one is a very unfavourable step. What isn't in square brackets is a gas. Each gas is the one written molecule, though some would condense or form dimers, as those of Al and Ga do strongly. Plane-wave PAW DFT, with no zero-point terms. Learned potentials proposed the structures, r²SCAN+rVV10 converged them, and any other method is a single point on those. RPBE has no dispersion term, so can put a state that dispersion binds, as it does a large adsorbed molecule, far too high. This sort missed our check against the temperatures at which chlorosilanes and TiCl₄ begin to etch fluoride powders, which tests only an order. Over 17 cases, the energy of an atom's whole removal from one flat face in r²SCAN+rVV10 put 28 of 38 like pairs (74%) in the measured order, where the mark was 75% and chance gives 50%. Those cases rest on seven slabs, and no other ligand or sort of surface was tested. With two or more ligands on the atom, one search alone can miss a far lower form. "], "members": [{"member": "1", "note": "[surface] + H(Me₂amd) → [vacancy] + HfF₃(Me₂amd) + HF.", "r²SCAN+rVV10": 3.84, "HSE06-D3(BJ)": 3.36, "rev-vdW-DF2": 2.93, "RPBE": 1.26, "ωB97M-V": 3.83}, {"member": "2", "note": "[surface] + 2 H(Me₂amd) → [vacancy] + HfF₂(Me₂amd)₂ + 2 HF.", "r²SCAN+rVV10": 4.29, "HSE06-D3(BJ)": 3.75, "rev-vdW-DF2": 3.4, "RPBE": 2.03, "ωB97M-V": 4.21}, {"member": "3", "note": "[surface] + 3 H(Me₂amd) → [vacancy] + HfF(Me₂amd)₃ + 3 HF.", "r²SCAN+rVV10": 4.89, "HSE06-D3(BJ)": 4.35, "rev-vdW-DF2": 4.01, "RPBE": 3.19, "ωB97M-V": 4.77}], "agreement": {"margin": 0.03, "all methods but RPBE": {"on_each_member's_sign": {"agree": 3, "disagree": 0}, "on_each_pair's_order": {"agree": 3, "disagree": 0}}, "all methods": {"on_each_member's_sign": {"agree": 3, "disagree": 0}, "on_each_pair's_order": {"agree": 3, "disagree": 0}}, "HSE06-D3(BJ) against r²SCAN+rVV10": {"on_each_member's_sign": {"agree": 3, "disagree": 0}, "on_each_pair's_order": {"agree": 3, "disagree": 0}, "mean_difference": -0.52, "mean_absolute_difference_as_percent_of_the_mean_size": 12.0, "mean_absolute_difference_in_changes_between_members_as_percent_of_their_mean_size": 5.7}, "rev-vdW-DF2 against r²SCAN+rVV10": {"on_each_member's_sign": {"agree": 3, "disagree": 0}, "on_each_pair's_order": {"agree": 3, "disagree": 0}, "mean_difference": -0.893, "mean_absolute_difference_as_percent_of_the_mean_size": 20.6, "mean_absolute_difference_in_changes_between_members_as_percent_of_their_mean_size": 2.9}, "ωB97M-V against r²SCAN+rVV10": {"on_each_member's_sign": {"agree": 3, "disagree": 0}, "on_each_pair's_order": {"agree": 3, "disagree": 0}, "mean_difference": -0.07, "mean_absolute_difference_as_percent_of_the_mean_size": 1.6, "mean_absolute_difference_in_changes_between_members_as_percent_of_their_mean_size": 10.5}, "RPBE against r²SCAN+rVV10": {"on_each_member's_sign": {"agree": 3, "disagree": 0}, "on_each_pair's_order": {"agree": 3, "disagree": 0}, "mean_difference": -2.18, "mean_absolute_difference_as_percent_of_the_mean_size": 50.2, "mean_absolute_difference_in_changes_between_members_as_percent_of_their_mean_size": 83.8}}}, {"quantity": "the energy of the whole removal from the bulk crystal, in eV", "methods_and_checks": ["A model of a step in thermal atomic layer etching. Materials and reagents are varied systematically, so this pair needn't be a known or workable etch. Each value is the energy of its equation's right side less the left, so a large positive one is a very unfavourable step. What isn't in square brackets is a gas. Each gas is the one written molecule, though some would condense or form dimers, as those of Al and Ga do strongly. Plane-wave PAW DFT, with no zero-point terms. Learned potentials proposed the structures, r²SCAN+rVV10 converged them, and any other method is a single point on those. RPBE has no dispersion term, so can put a state that dispersion binds, as it does a large adsorbed molecule, far too high. This sort missed our check against the temperatures at which chlorosilanes and TiCl₄ begin to etch fluoride powders, which tests only an order. Over 17 cases, the energy of an atom's whole removal from one flat face in r²SCAN+rVV10 put 28 of 38 like pairs (74%) in the measured order, where the mark was 75% and chance gives 50%. Those cases rest on seven slabs, and no other ligand or sort of surface was tested. With two or more ligands on the atom, one search alone can miss a far lower form. "], "members": [{"member": "1", "note": "[Hf's share of the crystal] + H(Me₂amd) → HfF₃(Me₂amd) + HF.", "r²SCAN+rVV10": 2.92, "HSE06-D3(BJ)": 2.52, "rev-vdW-DF2": 2.22, "RPBE": 0.94, "ωB97M-V": 2.92}, {"member": "2", "note": "[Hf's share of the crystal] + 2 H(Me₂amd) → HfF₂(Me₂amd)₂ + 2 HF.", "r²SCAN+rVV10": 3.37, "HSE06-D3(BJ)": 2.91, "rev-vdW-DF2": 2.69, "RPBE": 1.71, "ωB97M-V": 3.3}, {"member": "3", "note": "[Hf's share of the crystal] + 3 H(Me₂amd) → HfF(Me₂amd)₃ + 3 HF.", "r²SCAN+rVV10": 3.97, "HSE06-D3(BJ)": 3.51, "rev-vdW-DF2": 3.29, "RPBE": 2.87, "ωB97M-V": 3.86}], "agreement": {"margin": 0.03, "all methods but RPBE": {"on_each_member's_sign": {"agree": 3, "disagree": 0}, "on_each_pair's_order": {"agree": 3, "disagree": 0}}, "all methods": {"on_each_member's_sign": {"agree": 3, "disagree": 0}, "on_each_pair's_order": {"agree": 3, "disagree": 0}}, "HSE06-D3(BJ) against r²SCAN+rVV10": {"on_each_member's_sign": {"agree": 3, "disagree": 0}, "on_each_pair's_order": {"agree": 3, "disagree": 0}, "mean_difference": -0.44, "mean_absolute_difference_as_percent_of_the_mean_size": 12.9, "mean_absolute_difference_in_changes_between_members_as_percent_of_their_mean_size": 5.7}, "rev-vdW-DF2 against r²SCAN+rVV10": {"on_each_member's_sign": {"agree": 3, "disagree": 0}, "on_each_pair's_order": {"agree": 3, "disagree": 0}, "mean_difference": -0.687, "mean_absolute_difference_as_percent_of_the_mean_size": 20.1, "mean_absolute_difference_in_changes_between_members_as_percent_of_their_mean_size": 1.9}, "ωB97M-V against r²SCAN+rVV10": {"on_each_member's_sign": {"agree": 3, "disagree": 0}, "on_each_pair's_order": {"agree": 3, "disagree": 0}, "mean_difference": -0.06, "mean_absolute_difference_as_percent_of_the_mean_size": 1.8, "mean_absolute_difference_in_changes_between_members_as_percent_of_their_mean_size": 10.5}, "RPBE against r²SCAN+rVV10": {"on_each_member's_sign": {"agree": 3, "disagree": 0}, "on_each_pair's_order": {"agree": 3, "disagree": 0}, "mean_difference": -1.58, "mean_absolute_difference_as_percent_of_the_mean_size": 46.2, "mean_absolute_difference_in_changes_between_members_as_percent_of_their_mean_size": 83.8}}}]}